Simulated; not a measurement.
{"formula": "HfRh5As", "space_group": "P4/mmm", "property": "plasma frequency and Fermi velocity", "method": {"name": "r²SCAN", "program": "The DFT code and BoltzTraP2 26.3.1", "known_error": "In our tests on 28 metals, its plasma frequencies missed the measured ones by 13% in the median and were mostly too high, most of all in the magnets Fe and FeSn, at 1.7 and 2.6 times the measured."}, "notes": ["BoltzTraP2 interpolated the bands from 450 irreducible k-points. The sums over the Fermi surface are at 300 K, without spin–orbit coupling. The plasma frequency is Drude's, unscreened. All electrons are taken to have one mean free path λ, which isn't calculated. Correlations that make electrons heavier are left out."], "values": {"plasma_frequency_eV": 4.66, "rms_fermi_velocity_1e5_m_per_s": 4.48, "resistivity_times_mean_free_path_1e-16_ohm_m2": 11.6, "lowest_plasma_frequency_eV": 4.4, "highest_plasma_frequency_eV": 5.14, "resistivity_times_mean_free_path_along_best_axis_1e-16_ohm_m2": 9.48, "resistivity_times_mean_free_path_along_worst_axis_1e-16_ohm_m2": 13.1}, "structure": {"cell": {"a": 3.956, "c": 6.814}, "sites": [["Hf", "1a", 0, 0, 0], ["Rh", "1c", 0.5, 0.5, 0], ["Rh", "4i", 0, 0.5, 0.2857], ["As", "1d", 0.5, 0.5, 0.5]], "relaxed_in": "r²SCAN", "starting_structure": "a calculated one from the Alexandria database"}, "ground_state": {"method": "r²SCAN", "program": "dft", "energy_above_hull_meV_per_atom": 27, "magnetic_order": "none"}, "notes_on_the_results": {"notes": ["The plasma frequency is 4.40 eV in the ab plane and 5.14 along c, with a root mean square of 4.66. On their own k-mesh, these sums have 0.63 states per eV and atom at the Fermi level.", "The resistivity times λ is 13.1 × 10⁻¹⁶ Ω m² in the ab plane and 9.48 along c, with a harmonic mean of 11.6."]}, "run_times": {"this_property": ["r²SCAN single point with band energies, 2 runs (7 atoms, 392 k-points): 17 s (bands at 84 k-points) and 20 s (bands at 192 k-points) on 4 vCPUs (AMD EPYC).", "r²SCAN single point with band energies, 3 runs (7 atoms, 392 k-points): from 7 s to 13 s (both of those: bands at 320 k-points) on 16 vCPUs (AMD EPYC), summing to 31 s.", "BoltzTraP2, band interpolation and Boltzmann transport, 3 runs (7 atoms, 9 bands): from 6 s (450 irreducible k-points) to 9 s (192 irreducible k-points) on 4 vCPUs (AMD EPYC), summing to 23 s.", "Together these used 12 vCPU-minutes."]}}